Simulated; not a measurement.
{"property": "binding of a point defect to a dislocation", "host": "GaN", "host_structure": "wurtzite", "dislocation": "threading edge (a-type) dislocation", "burgers_vector": "1/3⟨11-20⟩, 3.18 Å long", "line": "[0001]", "glide_plane": "{1-100}", "form": "5/7 ring (rings as seen along the line)", "defect": "interstitial F", "series": ["Interstitials at the threading edge (a-type) dislocation (5/7 ring) in GaN, by defect", "Interstitial F at the dislocations of GaN, by dislocation"], "definition": "The defect's energy in the perfect crystal less that at its best place found at the core, each over the same cell without it, so that a positive value means attraction. The defect is defined by the atoms added and removed, and may take any shape. The main value has the Fermi level 51% of the way up each method's own gap, which is about as near to the middle as the clean cores stay neutral in HSE06, and on each side the charge that HSE06 makes stable there, among those found. The cores' own bands keep their filling.", "cell": "A periodic cell of 680 atoms, 10.4 Å long along the line, has two straight dislocations of opposite sign. Each lies 17 Å from the nearest other, and the cell was strained to cancel its mean stress, except along the line. One dislocation takes the defect.", "method": "Plane-wave PAW DFT in our DFT code, at 0 K, with no vibrations or spin–orbit coupling. Every run has a cutoff of 330 eV (the middle of its fade, and below the program's default for many elements) and Gaussian smearing of 0.01 eV. r²SCAN relaxed the structures, at its own lattice. The values in HSE06 and a dielectric-dependent r²SCAN hybrid (18.4% exact exchange, which is 1/ε∞ in r²SCAN) are single points on those. Each supercell's energy follows our DFT code's search for lower electronic states, magnetic ones included. The reference is a perfect supercell of 672 atoms with the same length along the line. Forces are under 0.02 eV/Å, at the k-point (¼, ¼, ¼). Charged cells have Kumagai and Oba's correction, with r²SCAN's static permittivity (a mean of 9.9), and the two cells are aligned by the potential at the atoms farthest from the cores. A charge counts only where our own test finds its carriers bound to the defect, and not spread through the cell or along a core. A carrier that only a hybrid's own relaxation would trap is missed.", "search": "At the core the learned potential PET-MAD made 96 relaxations, from unlike hollows and other places and from random leaps. At each charge of the main search another learned potential relaxed 76 starts. DFT relaxed 17 structures: the lowest of those, and at other charges its own lowest and some with a bond opened. The perfect crystal was searched likewise, with 21 in DFT.", "known_errors": "This kind of calculation missed its small check against measurements. In Si, r²SCAN binds neutral O 44% and neutral B 90% more strongly than measured, and neutral Au 53% more weakly, though measurements average over sites. A weaker check of sites, mostly against images of nitride alloys, passed with 9 of 10: in eight cases in GaN, AlN and diamond (four from one experiment) r²SCAN puts the solute on the observed side of the core, as its size alone would, and in GaN it picks the dislocation that gathers more Al, but not the one that gathers more Mg. Binding energies in other hosts, and the charge levels, are unchecked. In 15 repeats, a cell with 1.8 times the atoms changed r²SCAN's binding by 0.025 eV (3%) on average, and by up to 0.08 eV (20%) for a charged dopant in GaAs. In 5, a longer line changed it by 0.016 eV (1%) on average. In 29 random cases, two searches from different seeds, one twice as wide and neither with exchanges of atoms, gave main values within 0.05 eV in 25. For a vacancy and an interstitial in SiC they differed by 0.6 and 0.7 eV (19 and 66%). In 6 cases the energy at some charge differed by over 0.1 eV, so the other charges and the levels are less sure. On 67 bindings in 14 semiconductors, r²SCAN in VASP differed by 0.024 eV (2%) on average, and at most by 0.18 eV (43%), for Cu in InP. That leaves out five in which VASP ended in another spin state, and those in which it gave no value. In 58 tests of r²SCAN, PBEsol and RPBE on small cells, these settings gave forces within 0.5% of those at 600 eV with the default cores.", "charge": {"at_the_core": 1, "in_the_perfect_crystal": -1}, "binding_energy_eV": {"r²SCAN": 3.96, "HSE06": 4.31, "dielectric-dependent r²SCAN hybrid": 4.23}, "agreement": "All find attraction. They span 0.35 eV, or 8% of their mean size.", "by_charge": {"+3": {"r²SCAN at the core": "changes the other dislocation's bonds, probably by passing carriers to it", "r²SCAN in the perfect crystal": "4 Ga at 2.07–2.33 Å, 2.0 μB"}, "+2": {"r²SCAN at the core": "not calculated", "r²SCAN in the perfect crystal": "3 Ga + 1 N at 2.00–2.41 Å, 1.0 μB"}, "+1": {"r²SCAN at the core": "2 Ga at 1.88 Å, 0.0 μB", "r²SCAN in the perfect crystal": "2 Ga + 1 N at 1.95–2.39 Å, 0.0 μB", "binding_eV": {"r²SCAN": 6.15}}, "0": {"r²SCAN at the core": "2 Ga at 1.88–1.89 Å, 1.0 μB", "r²SCAN in the perfect crystal": "3 Ga + 1 N at 1.87–2.31 Å, 1.0 μB", "binding_eV": {"r²SCAN": 4.95}}, "−1": {"r²SCAN at the core": "2 Ga at 1.90 Å, 0.0 μB", "r²SCAN in the perfect crystal": "3 Ga + 6 N at 1.97–2.43 Å, 0.0 μB", "binding_eV": {"r²SCAN": 3.34, "HSE06": 3.33}}, "−2": {"r²SCAN at the core": "2 Ga at 1.90 Å, 1.0 μB, but not stable while the clean core is neutral, so the core itself may hold these carriers", "r²SCAN in the perfect crystal": "not calculated"}, "−3": {"r²SCAN at the core": "2 Ga at 1.90 Å, 0.0 μB, but not stable while the clean core is neutral, so the core itself may hold these carriers", "r²SCAN in the perfect crystal": "not calculated"}}, "charge_levels": {"about": "Transitions between the charges that count, in eV above the perfect crystal's valence edge, so with no shallow, hydrogen-like ones. HSE06 has only the charges that r²SCAN makes stable, or nearly so, in or near its gap, at the core or in the crystal. The core's are given only within the window in which the clean core stays neutral, as judged by the clean array's bands and by opening a bond to trap two carriers, with like trials of one.", "r²SCAN": {"crystal's_gap": 2.37, "in_the_perfect_crystal": {"+3/+2": 0.02, "+2/−1": 0.34}, "window": [1.14, 1.99], "at_the_core": {"+1/0": 1.28, "0/−1": 1.75}, "binding_eV_with_the_Fermi_level_at_the_window's_ends": [4.1, 3.34]}, "HSE06": {"crystal's_gap": 3.21, "in_the_perfect_crystal": {"+3/+2": 0.51, "+2/−1": 0.94}, "window": [1.6, 2.8], "at_the_core": {"+1/0": 2.04, "0/−1": 2.21}, "binding_eV_with_the_Fermi_level_at_the_window's_ends": [4.38, 3.33]}}, "by_place": {"about": "r²SCAN's binding at each unlike place that it relaxed, with the charge −1 there and in the perfect crystal. It leaves out 1 where the defect didn't hold that charge or the other dislocation changed, which may be lower.", "columns": ["x from the core's middle (Å)", "y", "the clean site's volume (% over the crystal's)", "nearest atoms", "binding (eV)"], "rows": [[0.1, 0.8, 2.8, "2 Ga at 1.90 Å", 3.34], [0.1, 0.8, 2.8, "2 Ga at 1.87–1.88 Å", 2.68]]}, "structures_in_r²SCAN": {"about": "Of the main states. Atoms are given in Å from the guest, with z along the line, and at the core y normal to {1-100}. The crystal's nearest neighbours are 1.95 Å apart. An interstitial's clean site is the six nearest atoms of the clean cell. A Löwdin charge depends on its basis, and suits only a comparison of the two places.", "clean_core": {"period_ang": 5.18, "in_5.18_ang_of_line": {"rings_of_3_4_5_or_7_atoms": {"4": 1, "5": 2, "7": 2}, "atoms_without_their_four_usual_neighbours": {"Ga bonded to 1 Ga and 3 N": 2, "N bonded to 3 Ga and 1 N": 2}}, "shortest_and_longest_bonds_ang": {"Ga–N": [1.87, 2.1], "Ga–Ga": [2.23, 2.23], "N–N": [1.57, 1.57]}, "least_and_greatest_bond_angle_deg": [81, 135]}, "at_the_core": {"ang_from_the_core's_middle": 0.8, "side": "away from the extra half-plane (stretched)", "clean_site's_Voronoi_volume_percent_over_the_crystal's": 2.8, "electron's_potential_energy_at_the_clean_site_over_the_far_atoms'_eV": -0.11, "nearest_atoms": "2 Ga at 1.88 Å", "host_atoms_that_moved_over_0.3_bonds": 0, "Lowdin_charge_e": -0.41, "moment_added_to_the_cell_muB": 0.0, "charge_correction_eV": 0.05, "atoms": ["F 0.00 0.00 0.00", "Ga 1.41 -0.94 0.80", "Ga -1.40 -0.96 0.80", "N -2.51 0.37 0.11", "N 2.51 0.40 0.10", "N 0.79 -0.90 -2.49", "N -0.79 -0.91 -2.49", "Ga -2.19 0.34 -1.83", "Ga 2.19 0.36 -1.83", "N 0.00 2.88 0.15", "N 0.79 -0.90 2.64", "N -0.78 -0.91 2.64", "Ga -1.88 2.15 0.75", "Ga 1.89 2.17 0.75", "N 1.44 -2.65 0.07", "N -1.43 -2.67 0.07", "Ga 0.00 2.93 -1.83"]}, "in_the_perfect_crystal": {"nearest_atoms": "3 Ga + 6 N at 1.97–2.43 Å", "host_atoms_that_moved_over_0.3_bonds": 0, "Lowdin_charge_e": -0.44, "moment_added_to_the_cell_muB": 0.0, "charge_correction_eV": 0.06, "atoms": ["F 0.00 0.00 0.00", "Ga 1.57 -0.91 -0.77", "Ga -1.57 -0.91 -0.77", "Ga 0.00 1.82 -0.77", "N 0.00 1.95 1.25", "N -1.69 -0.98 1.25", "N 1.69 -0.97 1.25", "N 1.66 0.96 -1.48", "N -1.66 0.96 -1.48", "N 0.00 -1.92 -1.48", "Ga -1.58 0.91 1.80", "Ga 1.58 0.91 1.80", "Ga 0.00 -1.82 1.80"]}}, "run_times": ["r²SCAN relaxation of the host alone in the dipole's cell, with a search for lower electronic states, in our DFT code (680 atoms): 716 s on 32 vCPUs (AMD EPYC).", "a search of a defect's sites and shapes, with the learned potential PET-MAD, 2 runs (672 to 680 atoms): 394 to 453 s each on 16 vCPUs (AMD EPYC).", "r²SCAN relaxation of the defect in the dipole's cell, with a search for lower electronic states, in our DFT code, 2 runs (681 atoms): 2,829 to 4,131 s each on 32 vCPUs (Intel Xeon).", "relaxations with a learned potential, and not DFT, 12 runs (673 to 681 atoms): 13 to 29 s each on one shared H100.", "r²SCAN relaxation of the defect in the dipole's cell, with a search for lower electronic states, in our DFT code, 15 runs (681 atoms): 42 to 512 s each on one H100.", "r²SCAN relaxation of the host after the guest has left, in the dipole's cell, with a search for lower electronic states, in our DFT code, 3 runs (680 atoms): 58 to 92 s each on one H100.", "HSE06 single point of the defect in the dipole's cell, with a search for lower electronic states, in our DFT code, 5 runs (681 atoms): 87 to 94 s each on one H100.", "HSE06 single point of the host alone in the dipole's cell, with a search for lower electronic states, in our DFT code (680 atoms): 82 s on one H200.", "r²SCAN relaxation of carriers that the clean core traps, in the dipole's cell, with a search for lower electronic states, in our DFT code, 8 runs (680 atoms): 849 to 7,930 s each on 32 vCPUs (AMD EPYC, Intel Xeon).", "HSE06 single point of carriers that the clean core traps, in the dipole's cell, with a search for lower electronic states, in our DFT code (680 atoms): 81 s on one H200.", "HSE06 single point of carriers that the clean core traps, in the dipole's cell, with a search for lower electronic states, in our DFT code, which lacked memory, which ended unfinished, 2 runs: 1,115 to 1,373 s each on 60 vCPUs (Intel Xeon).", "HSE06 single point of carriers that the clean core traps, in the dipole's cell, with a search for lower electronic states, in our DFT code (680 atoms): 106 s on one H100.", "HSE06 single point of carriers that the clean core traps, in the dipole's cell, with a search for lower electronic states, in our DFT code (680 atoms): 3,462 s on 32 vCPUs (Intel Xeon).", "dielectric-dependent r²SCAN hybrid single point of the defect in the dipole's cell, with a search for lower electronic states, in our DFT code (681 atoms): 111 s on one H100.", "dielectric-dependent r²SCAN hybrid single point of the host alone in the dipole's cell, with a search for lower electronic states, in our DFT code (680 atoms): 101 s on one H200.", "r²SCAN relaxation of the host alone in the perfect supercell, with a search for lower electronic states, in our DFT code (672 atoms): 531 s on 32 vCPUs (AMD EPYC).", "r²SCAN relaxation of the defect in the perfect supercell, with a search for lower electronic states, in our DFT code (673 atoms): 3,128 s on 32 vCPUs (Intel Xeon).", "r²SCAN relaxation of the defect in the perfect supercell, with a search for lower electronic states, in our DFT code, 20 runs (673 atoms): 39 to 335 s each on one H100.", "HSE06 single point of the defect in the perfect supercell, with a search for lower electronic states, in our DFT code, 3 runs (673 atoms): 84 to 118 s each on one H100.", "HSE06 single point of the host alone in the perfect supercell, with a search for lower electronic states, in our DFT code (672 atoms): 81 s on one H100.", "dielectric-dependent r²SCAN hybrid single point of the defect in the perfect supercell, with a search for lower electronic states, in our DFT code (673 atoms): 106 s on one H100.", "dielectric-dependent r²SCAN hybrid single point of the host alone in the perfect supercell, with a search for lower electronic states, in our DFT code (672 atoms): 99 s on one H200."]}